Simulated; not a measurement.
{"formula": "Fe4CoSiB2", "space_group": "I4/mcm", "property": "relaxed structure and formation energy", "method": {"name": "r²SCAN", "program": "dft", "known_error": "On magnetic metals in our tests, it missed measured formation enthalpies by 0.08 eV per atom and volumes by 2% on average. Its competing phases and elements may have used one too. Put on one zero, their energies agreed within 0.13 meV per atom in nine of ten, but about one magnetic run in fifty ended in another state."}, "notes": ["A learned potential took the relaxation's first steps, and DFT finished it. No distortion of lower symmetry was looked for, except any that an order of spins or orbitals brings, so the crystal may be unstable against one.", "The hull is built from a list of measured and predicted phases of these elements, in the same method. Most of those were relaxed by a learned potential and then loosely by DFT, which in a few left the potential's cell as it was.", "In our tests the cohesive energies of 22 transition metals missed by 0.4 eV per atom on average, and a compound carries its elements' errors in proportion.", "The states at the Fermi level are averaged over about 0.1 eV.", "Our list of phases has no other structure of this formula, so none was compared.", "r²SCAN puts the magnetic metals Cr, Fe and Co too low in energy beside many of their compounds, so one that has been made can seem unstable, most of all where that element is among its competing phases. In our tests, the formation energies of CoSb, Co₂P, Zr₂Co, HfCo₂, FeGe, FeSi and Cr₃Si lay about 0.1 to 0.2 eV per atom above measured ones, but those of Pt's alloys with Cr or Fe (CrPt₃, FePt, FePt₃ and Fe₃Pt) lay about as far below.", "r²SCAN can give a metal moments that are too large, or that the real one lacks, and can choose the wrong order."], "values": {"formation_energy_eV_per_atom": -0.223, "energy_above_hull_meV_per_atom": 82, "cohesive_energy_eV_per_atom": 5.28, "band_gap_eV": 0.0, "states_at_fermi_level_per_eV_per_atom": 0.73, "unenhanced_sommerfeld_coefficient_mJ_per_K2_per_mol_of_atoms": 1.72, "density_g_per_cm3": 7.11, "volume_Å3_per_atom": 9.7, "magnetic_order": "ferromagnetic", "kind_of_order_is_decided_in_this_method": true, "net_moment_μB_per_formula_unit": 10.12, "dimensions_of_bonding": 3, "is_polar": false, "nearest_neighbours_Å": {"B–B": 1.89, "Fe–B": 2.14, "Co–B": 2.2, "Fe–Si": 2.35}, "neighbours": {"Fe": "3 B (2 at 2.14 and 1 at 2.19 Å), 2 Si at 2.35 Å, 2 Co at 2.50 Å and 9 Fe at 2.59 to 2.91 Å", "Co": "4 B at 2.20 Å, 8 Fe at 2.50 Å and 2 Si at 2.54 Å", "Si": "8 Fe at 2.35 Å and 2 Co at 2.54 Å", "B": "1 B at 1.89 Å, 6 Fe (4 at 2.14 and 2 at 2.19 Å) and 2 Co at 2.20 Å"}, "shortest_distances_of_other_pairs_Å": {"Co–Co": 3.9, "Si–Si": 3.9}, "lowest_mixture_of_other_formulas": [{"formula": "Fe5SiB2", "space_group": "I4/mcm", "share_of_atoms": 0.4, "formation_energy_eV_per_atom": -0.266, "structure_is_from": "the Materials Project"}, {"formula": "FeB", "space_group": "Cmcm", "share_of_atoms": 0.3, "formation_energy_eV_per_atom": -0.265, "structure_is_from": "the Materials Project"}, {"formula": "Fe4Co5Si3", "space_group": "Imm2", "share_of_atoms": 0.3, "formation_energy_eV_per_atom": -0.4, "structure_is_from": "our own calculations"}], "energy_above_that_mixture_meV_per_atom": 82}, "measured": ["Measured on Fe4CoSiB2 (alloy, tetragonal Cr5B3 type, I4/mcm): saturation moment per atom 0.905 μB (5 K, SQUID magnetometry)."], "structure": {"cell": {"a": 5.522, "c": 10.173}, "sites": [["Fe", "16l", 0.1661, 0.6661, 0.1396], ["Co", "4c", 0, 0, 0], ["Si", "4a", 0, 0, 0.25], ["B", "8h", 0.3792, 0.8792, 0]], "relaxed_in": "r²SCAN", "before_relaxation": {"source": "a calculated one from the Materials Project", "space_group": "I4/mcm", "cell": {"a": 5.475, "c": 10.29}, "sites": [["Fe", "16l", 0.166, 0.666, 0.1369], ["Co", "4c", 0, 0, 0], ["Si", "4a", 0, 0, 0.25], ["B", "8h", 0.379, 0.879, 0]]}}, "notes_on_the_results": {"notes": ["The formation energy is relative to ferromagnetic bcc Fe, ferromagnetic fcc Co (lower in r²SCAN than its usual form), diamond Si and α-rhombohedral B.", "The relaxed crystal is itself among the listed phases, one from the Materials Project, and the Materials Project or the COD lists a sample in its space group."]}, "run_times": {"relaxation_and_ground_state": ["r²SCAN single point, 4 runs (16 atoms): from 11 s (288 k-points, light settings) to 22 s (245 k-points, spin-polarised, light settings) on 4 vCPUs (AMD EPYC), summing to 64 s.", "r²SCAN single point, 15 runs (spin-polarised): from 12 s (16 atoms, 245 k-points, light settings) to 41 s (32 atoms, 300 k-points) on 16 vCPUs (AMD EPYC), summing to 5.2 min.", "r²SCAN relaxation, 6 runs (spin-polarised): from 16 s (16 atoms, 245 k-points, 7 steps) to 94 s (32 atoms, 128 k-points, 8 steps) on 16 vCPUs (AMD EPYC), summing to 4.5 min.", "r²SCAN single point (16 atoms, 288 k-points, spin-polarised, light settings): 57 s on 4 vCPUs (AMD EPYC).", "r²SCAN single point, 2 runs (spin-polarised, light settings): 33 s (32 atoms, 144 k-points) and 2.6 min (16 atoms, 245 k-points) on 16 vCPUs (AMD EPYC).", "r²SCAN single point with band energies (16 atoms, 600 k-points, bands at 153 k-points, spin-polarised): 23 s on 16 vCPUs (AMD EPYC).", "Together these used 3.7 vCPU-hours."]}}